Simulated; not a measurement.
{"formula": "C2H2O4·2H2O", "space_group": "P2_1/c", "property": "refractive index and optical absorption", "method": {"name": "r²SCAN+rVV10 by independent particles, moved to HSE06's gap, without excitons, local fields, phonons or spin–orbit coupling", "program": "dft", "known_error": "In our tests on three crystals of molecules or rare-gas atoms the refractive index was 6 to 9% too high, partly because their relaxed cells are denser than the measured ones."}, "notes": ["The onsets rest on HSE06's gap, which is too narrow in such crystals, and leave out excitons, which lower a real edge and so take back much of that error, or reverse it. In our two tests, that gap lay 0.3 and 0.4 eV above the measured edge of absorption.", "Coordinates of k are in the reciprocal axes of the conventional cell.", "The remaining notes are on the crystal's structure and ground state.", "In a crystal of molecules, the gap in r²SCAN+rVV10 was typically 35 to 45% narrower than by G₀W₀ in our tests."], "values": {"refractive_index_at_long_wavelengths": 1.56, "electronic_permittivity": 2.42, "refractive_index_at_589_nm": 1.57, "refractive_index_at_589_nm_by_polarisation": {"at 50° from c": 1.52, "at 38° from a": 1.58, "along b": 1.61}, "birefringence_at_long_wavelengths": 0.092, "birefringence_at_589_nm": 0.096, "abbe_number": 58, "onset_of_direct_absorption_at_1_per_μm_eV": 5.69, "onset_above_band_gap_eV": 0.26, "onset_of_direct_absorption_at_10_per_μm_eV": 6.48, "direct_absorption_at_589_nm_per_μm": 0, "efficiency_of_an_ideal_solar_cell_0.5_μm_thick_by_direct_absorption_percent": 0.0}, "structure": {"cell": {"a": 5.067, "b": 4.845, "c": 9.57, "beta": 102.87}, "sites": [["C", "4e", 0.0977, 0.016, 0.4497], ["H", "4e", 0.1919, 0.6449, 0.7822], ["H", "4e", 0.2978, 0.0418, 0.1019], ["H", "4e", 0.497, 0.2024, 0.8494], ["O", "4e", 0.0638, 0.6728, 0.8519], ["O", "4e", 0.2633, 0.2036, 0.4653], ["O", "4e", 0.3451, 0.6096, 0.6707]], "relaxed_in": "r²SCAN+rVV10", "starting_structure": "a calculated one from the Materials Project"}, "ground_state": {"method": "r²SCAN+rVV10", "program": "dft", "energy_above_hull_meV_per_atom": 47, "magnetic_order": "none"}, "notes_on_the_results": {"notes": ["Every transition is moved up by 1.38 eV, which makes the least direct gap 5.51 eV, as in HSE06. The band gap in HSE06 is 5.44 eV, and without phonons nothing is absorbed between the two.", "The transition across r²SCAN+rVV10's least direct gap, at a point near k = (0.5, 0.44, 0), is forbidden or nearly so: its Kane energy 2|p|²/m is under 0.01 eV. The first transition at that point whose mean Kane energy is 1 eV or more lies 1.36 eV higher.", "Some polarisation reaches 1 per μm at 5.66 eV, and at 5.78 eV all of them do, a spread of 0.12 eV. The first polarisation lies at 29° from a and the last at 14° from c, 87° apart. In between, the strongest absorption falls back to 1.9 per μm, at 5.78 eV.", "Up to 13 eV, the mean ε₂, smoothed by 0.1 eV, has peaks of 2.2 at 7.2 eV, 1.9 at 9.8 eV and 2.8 at 10.6 eV."]}, "run_times": {"this_property": ["HSE06 single point with band energies (28 atoms, 24 k-points, bands at 8 k-points): 15 s on 16 vCPUs (Intel Xeon).", "r²SCAN+rVV10 single point with independent-particle optics (28 atoms, 72 k-points, 36-point k-mesh for the optics, 111 bands, k·p interpolation between the k-points): 27 s on 16 vCPUs (Intel Xeon).", "r²SCAN+rVV10 single point with independent-particle optics (28 atoms, 72 k-points, 1 k-point for the optics, 41 empty bands): 14 s on 16 vCPUs (Intel Xeon).", "Together these used 15 vCPU-minutes."]}}